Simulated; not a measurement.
{"formula": "Ca5PdZn4", "space_group": "P4/mmm", "property": "optical response and colour of a metal", "method": {"name": "r²SCAN", "program": "dft", "known_error": "In our tests on 21 metals, its reflectance near 633 nm missed the measured one by 4 percentage points in the median, but by 19 to 28 in copper, TiN and AuAl₂, and in an earlier test by 38 in VN."}, "notes": ["The spectrum is that of independent particles, without local fields or spin–orbit coupling. The free electrons' damping isn't calculated, but taken as 0.1 eV. The transitions between bands are smeared by 0.1 eV, and their lifetimes, which would smooth peaks and dips, are left out.", "A reflectance is a flat surface's at normal incidence, and the colour is that of its mirror reflection in daylight. They and ε are means over polarisations. The film is free-standing and has that mean ε, and the sunlight is AM1.5G. The sphere is far smaller than the wavelength, and a value for a range is a mean over photon energy. The dip is the lowest clear local minimum from 390 to 750 nm, and its place is only rough.", "The lowest plasmon is taken as the first energy at which ε₁ rises through zero with an ε₂ under 2, or under 5 if that zero is sharp. The strongest peak of energy loss can lie far higher. Over 8 eV ε₁ often grazes zero, so the plasmon can be many eV wide, and another zero could have counted. Its energy hasn't been tested against measurement."], "structure": {"cell": {"a": 3.632, "c": 17.954}, "sites": [["Ca", "1a", 0, 0, 0], ["Ca", "2g", 0, 0, 0.2036], ["Ca", "2g", 0, 0, 0.4064], ["Pd", "1d", 0.5, 0.5, 0.5], ["Zn", "2h", 0.5, 0.5, 0.1004], ["Zn", "2h", 0.5, 0.5, 0.3074]], "relaxed_in": "r²SCAN", "starting_structure": "a calculated one from the Alexandria database"}, "values": {"unscreened_plasma_energy_of_free_electrons_eV": 5.36, "least_unscreened_plasma_energy_over_polarisations_eV": 4.79, "polarisation_of_plasmon_and_onset": "across c", "lowest_plasmon_eV": 9.8, "interband_onset_eV": null, "reflectance_percent": {"450 nm": 50, "550 nm": 51, "633 nm": 70, "650 nm": 73}, "permittivity_at_633_nm": {"ε1": -7.1, "ε2": 4.8}, "dip_in_reflectance": {"wavelength_nm": 480, "reflectance_percent": 47}, "interband_ε2": {"0.5 eV": 31, "0.75 eV": 14, "1 eV": 31, "1.25 eV": 16, "1.5 eV": 7.3, "2 eV": 4.5, "3 eV": 6.1, "5 eV": 4.0}, "plasmonic_quality_−ε1/ε2_at_633_nm": 1.5, "colour_CIELAB": {"L*": 78, "a*": 10, "b*": 3, "C*": 10}, "sunlight_absorbed_by_an_opaque_piece_percent": 29, "daylight_through_a_10_nm_film_percent": 50, "width_of_hyperbolic_range_eV": 0.0, "absorption_of_a_small_sphere_in_water_um2_per_um3": {"400 to 700 nm": 36, "700 to 1350 nm": 4.0}, "mean_interband_ε2_from_800_to_2500_nm": 18}, "ground_state": {"method": "r²SCAN", "program": "dft", "energy_above_hull_meV_per_atom": 50, "magnetic_order": "none"}, "notes_on_the_results": {"notes": ["The free electrons' plasma energy is 5.36 eV (5.6 across c and 4.8 along c). The plasmon is given for light polarised across c, where the crystal conducts best. With the transitions between bands, the lowest plasmon lies at 9.80 eV, where that polarisation's ε₁ rises through zero and ε₂, with the free electrons' part, is 0.88.", "Up to 8 eV, the mean ε₂ of the transitions between bands has local peaks of 33 at 1.0 eV, 8.2 at 2.7 eV and 5.0 at 4.7 eV. For light polarised across c, the ε₂ of the transitions between bands is already over 1 at 0.3 eV, the lowest energy that is looked at, so no onset is given. A clear window, in which it stays under 1 just above the plasmon, is looked for only where the plasmon lies under 5 eV.", "At 633 nm, depending on the polarisation, it reflects 69% across c and 71% along c, a contrast of 2 points.", "The absorption of a small sphere of it in water has no strong, clear peak between 0.5 and 5 eV, but rises to 120 μm² per μm³ by 5 eV. The sphere's plasmon needs ε₁ near −3.5 and a small ε₂."]}, "run_times": {"this_property": ["r²SCAN single point with independent-particle optics (10 atoms, 288 k-points, 159 bands, k·p interpolation between the k-points): 2.0 min on 4 vCPUs (AMD EPYC)."]}}